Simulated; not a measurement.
{"formula": "C12H19NNiSi", "space_group": "P-1", "property": "effective masses", "method": {"name": "r²SCAN+rVV10 without spin–orbit coupling or phonons, as the bare bands' conductivity masses, averaged over each edge's carriers at 300 K", "program": "The DFT code and BoltzTraP2 26.3.1"}, "notes": ["A carrier's mass is the harmonic mean over directions.", "The distance to the next band is the least at one k-point, among the states within 0.1 eV of the edge.", "A density-of-states mass gives the effective density of states at 300 K, and can lie under the conductivity mass where a band isn't parabolic.", "Values are capped at 50 mₑ. A heavier mass is only rough, and the interpolation's noise can make it far too light.", "Coordinates of k are in the reciprocal axes of the conventional cell.", "The remaining notes are on the crystal's structure and ground state.", "In a crystal of molecules, the gap in r²SCAN+rVV10 was typically 35 to 45% narrower than by G₀W₀ in our tests."], "caution": "Some of these results are doubtful; see the notes after them.", "structure": {"cell": {"a": 6.622, "b": 8.465, "c": 11.24, "alpha": 99.29, "beta": 91.02, "gamma": 93.64}, "sites": [["N", "2i", 0.2469, 0.2256, 0.2478], ["H", "2i", 0.0031, 0.0752, 0.8853], ["H", "2i", 0.0444, 0.5251, 0.405], ["H", "2i", 0.0521, 0.1762, 0.4439], ["H", "2i", 0.0724, 0.9904, 0.3471], ["H", "2i", 0.124, 0.7208, 0.3803], ["H", "2i", 0.2127, 0.0332, 0.4857], ["H", "2i", 0.2379, 0.2218, 0.7093], ["H", "2i", 0.2704, 0.5575, 0.3284], ["H", "2i", 0.2921, 0.9997, 0.9698], ["H", "2i", 0.3307, 0.5015, 0.0137], ["H", "2i", 0.3458, 0.386, 0.4702], ["H", "2i", 0.3779, 0.4085, 0.7246], ["H", "2i", 0.3531, 0.3081, 0.8499], ["H", "2i", 0.3996, 0.9357, 0.2346], ["H", "2i", 0.3972, 0.9138, 0.7465], ["H", "2i", 0.4626, 0.018, 0.6265], ["H", "2i", 0.432, 0.6494, 0.6138], ["H", "2i", 0.4857, 0.7538, 0.4924], ["H", "2i", 0.5027, 0.7389, 0.906], ["Ni", "2i", 0.0708, 0.6881, 0.9066], ["Si", "2i", 0.0314, 0.4362, 0.8075], ["C", "2i", 0.1066, 0.8436, 0.0759], ["C", "2i", 0.113, 0.261, 0.1881], ["C", "2i", 0.1187, 0.6819, 0.0935], ["C", "2i", 0.116, 0.5937, 0.3407], ["C", "2i", 0.1555, 0.0851, 0.41], ["C", "2i", 0.2638, 0.8842, -0.0022], ["C", "2i", 0.2812, 0.6216, 0.0196], ["C", "2i", 0.2732, 0.3351, 0.7705], ["C", "2i", 0.3317, 0.1594, 0.3471], ["C", "2i", 0.3748, 0.7478, 0.9644], ["C", "2i", 0.4466, 0.2948, 0.4331], ["C", "2i", 0.4767, 0.0327, 0.2981]], "relaxed_in": "r²SCAN+rVV10", "starting_structure": "a measured one from the Crystallography Open Database"}, "values": {"electron_mass_mₑ": 11, "electron_masses_by_direction_mₑ": {"along b": 4.3, "at 11° from [101]": 30, "at 25° from a": "over 50"}, "electron_density_of_states_mass_mₑ": 8.6, "effective_density_of_conduction_states_at_300_K_per_cm3": 6.3e+20, "conduction_bottom_at": "zone-boundary point k = (0, 0.5, 0)", "distance_to_the_next_conduction_band_eV": 0.21, "hole_mass_mₑ": 7.8, "hole_masses_by_direction_mₑ": {"at 15° from the normal to the bc plane": 3.5, "at 15° from b": 11, "at 2° from the normal to the ab plane": "over 50"}, "hole_density_of_states_mass_mₑ": 6.7, "effective_density_of_valence_states_at_300_K_per_cm3": 4.3e+20, "valence_top_at": "zone-boundary point k = (0.5, −0.5, 0.5)", "distance_to_the_next_valence_band_eV": 0.04}, "ground_state": {"method": "r²SCAN+rVV10", "program": "dft", "energy_above_hull_meV_per_atom": 194, "magnetic_order": "none"}, "notes_on_the_results": {"notes": ["Electrons, whose edge lies at the zone-boundary point k = (0, 0.5, 0): 4.28 mₑ along b, 29.9 at 11° from [101] and 220 at 25° from a, with a harmonic mean of 11.0. Their density-of-states mass, with all bands and valleys, is 8.60 mₑ. At the edge's own wavevector, the next band lies 0.36 eV higher. Among the states within 0.1 eV of the edge, that vertical distance falls to about 0.21 eV.", "Holes, whose edge lies at the zone-boundary point k = (0.5, −0.5, 0.5): 3.46 mₑ at 15° from the normal to the bc plane, 10.8 at 15° from b and 310 at 2° from the normal to the ab plane, with a harmonic mean of 7.80. Their density-of-states mass, with all bands and valleys, is 6.69 mₑ. At the edge's own wavevector, the next band lies 0.18 eV lower. Among the states within 0.1 eV of the edge, that vertical distance falls to about 0.04 eV.", "HSE06 puts the valence top at zone-boundary point k = (0.5, −0.5, 0), so the holes' masses may differ from these."], "on_the_method": {"known_error": "We have no test on crystals of molecules or on bands as narrow as its electrons' and holes', whose masses depend strongly on the functional, and whose real carriers often hop as small polarons."}}, "run_times": {"this_property": ["r²SCAN+rVV10 single point with band energies, 4 runs (68 atoms, 18 k-points): from 34 s (bands at 320 k-points) to 77 s (bands at 294 k-points) on 16 vCPUs, summing to 3.9 min.", "BoltzTraP2, band interpolation and Boltzmann transport (68 atoms, 5 bands, 308 irreducible k-points): 3 s on 4 vCPUs (AMD EPYC).", "Together these used 62 vCPU-minutes."]}}